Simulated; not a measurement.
{"formula": "EuHCl", "space_group": "P4/nmm", "property": "infrared spectrum", "method": {"name": "r²SCAN, from the harmonic vibrations at Γ and the Born charges, with those charges from Berry phases, and with the electronic permittivity in HSE06", "program": "dft", "known_error": "In our tests of r²SCAN on 200 measured infrared and Raman lines of 41 crystals, half of the frequencies were within 1.6% and nine in ten within 7%, soft ones worst, but no intensity was compared with a measurement; none of those tests was on a magnet."}, "notes": ["In our tests HSE06's electronic permittivity was 5% below the measured one in MnO, but 20 and 51% above it in two compounds of Eu.", "By symmetry, the optical modes are 2A1g + B1g + 3Eg, seen in Raman spectra alone; and 2A2u + 2Eu, seen in infrared spectra alone.", "Only a few kinds of bond are examined in naming a mode's motion, so it may also stretch others.", "The lines are at their harmonic, transverse frequencies. Stability away from Γ wasn't calculated. Intensities are areas, averaged over directions and for a mole of the formula as it's written. A relative one has the largest as 100, and is null where symmetry forbids the line. Brackets give the direction of the field that is absorbed. Only the main shares of the kinetic energy are given.", "The remaining notes are on the crystal's structure and ground state.", "r²SCAN can make the volume of a compound of divalent Eu 5% too small.", "r²SCAN puts europium's filled 4f states too high, so the real gap may be much wider than r²SCAN's.", "r²SCAN can choose the wrong magnetic order, or give one to a crystal that really has none."], "values": {"infrared_active_lines": 4, "strongest_line_cm-1": 805, "its_intensity_km_per_mol": 1626, "total_intensity_km_per_mol": 2529, "highest_polar_longitudinal_frequency_cm-1": 1050, "lines": [{"frequency_cm-1": 80, "symmetry": "Eg", "relative_intensity": null, "raman_active": true, "kinetic_energy": "Eu 93%"}, {"frequency_cm-1": 107, "symmetry": "A1g", "relative_intensity": null, "raman_active": true, "kinetic_energy": "Eu 96%"}, {"frequency_cm-1": 131, "symmetry": "A2u (∥ c)", "relative_intensity": 6, "raman_active": false, "kinetic_energy": "Cl 81%, Eu 19%"}, {"frequency_cm-1": 145, "symmetry": "Eu (⊥ c)", "relative_intensity": 9, "raman_active": false, "kinetic_energy": "Cl 81%, Eu 19%"}, {"frequency_cm-1": 179, "symmetry": "Eg", "relative_intensity": null, "raman_active": true, "kinetic_energy": "Cl 94%"}, {"frequency_cm-1": 186, "symmetry": "A1g", "relative_intensity": null, "raman_active": true, "kinetic_energy": "Cl 96%"}, {"frequency_cm-1": 805, "symmetry": "Eu (⊥ c)", "relative_intensity": 100, "raman_active": false, "kinetic_energy": "H 99%", "motion": "stretches Eu–H"}, {"frequency_cm-1": 898, "symmetry": "B1g", "relative_intensity": null, "raman_active": true, "kinetic_energy": "H 100%", "motion": "stretches Eu–H"}, {"frequency_cm-1": 913, "symmetry": "Eg", "relative_intensity": null, "raman_active": true, "kinetic_energy": "H 100%", "motion": "stretches Eu–H"}, {"frequency_cm-1": 972, "symmetry": "A2u (∥ c)", "relative_intensity": 41, "raman_active": false, "kinetic_energy": "H 99%", "motion": "stretches Eu–H"}]}, "structure": {"origin_choice": 2, "cell": {"a": 4.013, "c": 6.926}, "sites": [["Eu", "2c", 0.25, 0.25, 0.201], ["H", "2a", 0.75, 0.25, 0], ["Cl", "2c", 0.25, 0.25, 0.6491]], "relaxed_in": "r²SCAN", "starting_structure": "a calculated one from the Materials Project"}, "ground_state": {"method": "r²SCAN", "program": "dft", "energy_above_hull_meV_per_atom": 0, "magnetic_order": "ferromagnetic"}, "notes_on_the_results": {"notes": ["The Born charges, as means over directions and each element's atoms, are 2.22 for Eu, −0.89 for H and −1.33 for Cl."]}, "run_times": {"this_property": ["r²SCAN finite-difference Γ-point phonons with their ground state (6 atoms, 384 k-points, spin-polarised): 70 s on 16 vCPUs (AMD EPYC).", "r²SCAN single point with Berry-phase polarisation, 6 runs (6 atoms, 486 k-points, spin-polarised): 16 to 32 s each on 4 vCPUs (AMD EPYC), summing to 2.0 min.", "r²SCAN single point with Berry-phase polarisation, 3 runs (6 atoms, 486 k-points, spin-polarised): 9 to 12 s each on 16 vCPUs (AMD EPYC), summing to 32 s.", "HSE06 single point (6 atoms, 64 k-points, spin-polarised): 13 s on 16 vCPUs (AMD EPYC).", "HSE06 DFPT permittivity and Born charges with their ground state (6 atoms, 64 k-points, further k-points of its own for the field's response, spin-polarised): 1.8 min on 16 vCPUs (AMD EPYC).", "Together these used 67 vCPU-minutes."]}}